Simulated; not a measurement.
{"title": "Diffusion of Zn through RhAl, by Rh vacancies", "series": ["Guests in RhAl, on the Rh site", "Zn in intermetallic compounds, on a host atom's site"], "method": "Plane-wave PAW DFT in our DFT code, in a neutral periodic cell of the ideal crystal, of fixed size, at 0 K, with no zero-point energy or spin–orbit coupling. The learned potential PET-OMat-S 1.0 proposed starting structures, and gives none of the values. r²SCAN relaxed them with quicker settings: a 2×2×2 k-mesh, a smearing of 0.2 eV, coarser grids, larger cores for a host's late metals, and plane waves that fade out around 390 eV. r²SCAN's energies are single points at those structures, on a 8×8×8 mesh (interpolated from a coarser one) with that cutoff at 450 eV and a search for lower electronic and magnetic states, and are extrapolated from a smearing of 0.1 eV to none. PBEsol, RPBE and optB86b-vdW gave single points on the coarse mesh, with spin only where r²SCAN has moments and with those structures stretched to each one's own lattice, and take r²SCAN's correction for the mesh.", "search": "The potential found 6 forms and tried 29 paths between them. r²SCAN then made 7 relaxations, screened the saddles that could matter by single points, and made 4 climbing-image elastic bands, from bent starts. No saddle's vibrations were calculated. The search allows one vacancy, within 5.4 Å of the guest, and at most one host atom on a wrong site, so it leaves out clusters of vacancies. This is diffusion through the perfect lattice, while in a real film grain boundaries are often much faster.", "definitions": "The migration barrier is the highest saddle of the lowest path found on which the guest can travel without end, over the defect's lowest form. The pair has to travel as a whole, so the vacancy must also get round the guest, or leave it and come back. A binding energy is positive where the two attract. The activation energies are the highest saddle over the lone guest on its site, with and without the cost of making the vacancy, and hold at low temperature while few guests are paired. But where a vacancy costs less than the binding energy, most guests on these sites are paired in equilibrium, so the one with equilibrium vacancies counts from the pair, and equals the migration barrier. Clusters aren't allowed for. A guest that prefers another sort of site has to pay that difference too. A removed host atom goes to a reservoir at either of two limits. Each is where the host meets that pure element (face-centred cubic Rh; face-centred cubic Al) or, if that comes first, where the other element's vacancies cost nothing. Each method has its own limits, which are named as in r²SCAN. These are outer bounds, which ignore antisites, the host's other compounds and any that the guest would form. A relaxation volume is by how much the defect would swell a free crystal, and directions are on the conventional cell's three axes.", "known_errors": "Against measurements, the main method's activation energies with equilibrium vacancies, taken at a pure element's chemical potential or midway between the two and not at these records' narrower limits, were 51% off on average (2.25 eV, and at worst 101% too high, for Mo in MoSi₂) for 10 cases in TiC, ZrC, NbC, NiAl, MoSi₂, TiSi₂, CoSi₂ and TiN, and 9 were too high. That misses our mark for the values. The other functionals erred alike. The cell's size and the search's limits explain a part. The rest, which wasn't tested, is probably that real samples are off stoichiometry, and diffuse by clusters of defects or along boundaries. So diffusion in a real film may be many decades faster. The barrier wasn't checked apart from the other terms. In tests, a final mesh 1.6 times as dense moved 9 barriers by 0.01 eV on average (0.4% of their size, and 0.03 eV at most), and 21 vacancies' formation energies by 0.03 eV on average (1.4% of their size, and 0.13 eV at most). Cells of twice the size moved 14 barriers by 0.09 eV on average (3.0% of their size, and 0.39 eV at most), and 12 vacancies' formation energies by 0.07 eV on average (2.3% of their size, and 0.29 eV at most). VASP in our DFT code's place moved 7 barriers by 0.01 eV on average (0.3% of their size, and 0.02 eV at most), and 4 vacancies' formation energies by 0.01 eV on average (0.3% of their size, and 0.02 eV at most). The search can miss a lower path or form. Of 53 routes that a test searched again, twice as hard and with other potentials, 4 ended with a saddle or a resting form over 0.1 eV lower, and 2 with one that much higher, by up to 23% of the barrier. Binding energies are less sure in proportion. The denser mesh moved 7 of them by 0.03 eV on average (9% of their size, and 0.06 eV at most), and the larger cells moved 10 by 0.04 eV (10%, and 0.14 eV at most).", "doubts": ["Some of these results are doubtful; see the notes after them."], "host": {"name": "RhAl", "structure": "CsCl type", "space_group": "Pm-3m (221)", "r²SCAN lattice constants, Å": [2.979, 2.979, 2.979], "r²SCAN bulk modulus, GPa": 213, "supercell": "108 sites, at least 12.64 Å from their images", "formation energy, eV per atom": {"r²SCAN": -1.16, "PBEsol": -1.09, "RPBE": -1.06, "optB86b-vdW": -1.07}, "r²SCAN mean Bader charges, e": {"Rh": -2.15, "Al": 2.15}, "r²SCAN chemical potentials, in eV from the pure elements'": {"Rh-rich (where Al vacancies cost nothing)": {"Rh": -0.2, "Al": -2.13}, "Al-rich (where Rh vacancies cost nothing)": {"Rh": -1.98, "Al": -0.34}}}, "values": {"migration barrier, eV": {"r²SCAN": 3.61, "PBEsol": 3.51, "RPBE": 3.16, "optB86b-vdW": 3.32}, "vacancy's formation energy, eV": {"against pure Rh": {"r²SCAN": 1.98, "PBEsol": 1.94, "RPBE": 1.82, "optB86b-vdW": 1.85}, "Rh-rich (where Al vacancies cost nothing)": {"r²SCAN": 1.78, "PBEsol": 1.94, "RPBE": 1.59, "optB86b-vdW": 1.73}, "Al-rich (where Rh vacancies cost nothing)": {"r²SCAN": 0.0, "PBEsol": 0.0, "RPBE": 0.0, "optB86b-vdW": 0.0}}, "activation energy with equilibrium vacancies, eV": {"Rh-rich (where Al vacancies cost nothing)": {"r²SCAN": 5.24, "PBEsol": 5.31, "RPBE": 4.61, "optB86b-vdW": 4.92}, "Al-rich (where Rh vacancies cost nothing)": {"r²SCAN": 3.61, "PBEsol": 3.51, "RPBE": 3.16, "optB86b-vdW": 3.32}}, "binding energy of the lowest pair, eV": {"r²SCAN": 0.15, "PBEsol": 0.14, "RPBE": 0.13, "optB86b-vdW": 0.13}, "activation energy at a fixed concentration of vacancies, eV": {"r²SCAN": 3.46, "PBEsol": 3.37, "RPBE": 3.03, "optB86b-vdW": 3.18}, "r²SCAN binding energy of a pair 5.16 Å apart, eV": 0.08, "the path's highest hop that moves the guest": {"in which": "an atom of Al moves 2.28 Å and the guest moves 2.27 Å", "its top over the lowest pair, eV": {"r²SCAN": 1.29, "PBEsol": 1.22, "RPBE": 1.09, "optB86b-vdW": 1.14}}, "directions": "That barrier is for travel in all three dimensions.", "agreement": "r²SCAN, PBEsol, RPBE and optB86b-vdW put the migration barrier from 3.16 to 3.61 eV, a spread of 12% of r²SCAN's value."}, "rates": {"about": "Each is log₁₀ of a rate in s⁻¹, as ν exp(−E/kT) with that functional's energy. ν is 4.2 THz, the frequency in a sine-shaped well of the limiting hop's r²SCAN height, length and mass. That leaves out the entropy and the number of equivalent hops, which can add two or more decades, and an error of 0.1 eV is 0.75 decades at 400 °C.", "one pair's passages over the highest saddle": {"100 °C": {"r²SCAN": -36.1, "PBEsol": -34.8, "RPBE": -30.0, "optB86b-vdW": -32.2}, "400 °C": {"r²SCAN": -14.4, "PBEsol": -13.7, "RPBE": -11.0, "optB86b-vdW": -12.2}, "800 °C": {"r²SCAN": -4.3, "PBEsol": -3.9, "RPBE": -2.2, "optB86b-vdW": -3.0}}}, "the lowest form, in r²SCAN": {"form": "The guest is on a site of Rh, 0.07 Å from its centre. Empty site: Rh (4.1 Å from the guest).", "guest's nearest atoms' distances, Å": {"Al": [2.6, 2.6, 2.61, 2.61, 2.61, 2.61, 2.66, 2.66], "Rh": [2.91, 2.92, 2.96, 2.96, 3.02, 3.03]}, "guest's Bader charge, e": -0.43, "guest's Bader volume, Å³": 14.7, "guest's moment, μB": 0.0, "relaxation volume, Å³": -1.8, "atoms around the guest (x y z from it, Å)": "Al 1.53 -1.44 1.53; Al 1.53 1.44 1.53; Al 1.46 1.51 -1.56; Al 1.46 -1.51 -1.56; Al -1.56 -1.51 1.46; Al -1.56 1.51 1.46; Al -1.56 -1.50 -1.55; Al -1.56 1.50 -1.55; Rh -0.10 0.00 2.91; Rh 2.92 0.00 -0.09; Rh -0.05 -2.95 -0.05; Rh -0.05 2.96 -0.05; Rh -0.05 0.00 -3.02; Rh -3.03 0.00 -0.05"}, "the highest saddle, in r²SCAN": {"on a hop in which": "an atom of Rh moves 3.05 Å", "that atom's nearest atoms' distances, Å": {"Al": [2.32, 2.32, 2.33, 2.33]}, "guest's nearest atoms' distances, Å": {"Al": [2.6, 2.61, 2.62, 2.62, 2.62, 2.62, 2.63, 2.63], "Rh": [2.9, 2.92, 2.94, 3.01, 3.02, 3.32]}, "guest's Bader charge, e": -0.64, "guest's Bader volume, Å³": 15.9, "guest's moment, μB": 0.0, "relaxation volume, Å³": 5.1, "atoms around the guest (x y z from it, Å)": "Al -1.48 1.53 -1.50; Al -1.48 -1.53 -1.50; Al 1.48 1.47 1.58; Al 1.48 -1.47 1.58; Al -1.47 -1.68 1.38; Al -1.47 1.67 1.38; Al 1.54 1.52 -1.49; Al 1.54 -1.52 -1.49; Rh -2.90 0.00 0.03; Rh 0.03 0.00 -2.92; Rh 2.94 0.00 0.04; Rh 0.06 3.01 0.00; Rh 0.06 -3.02 -0.01; Rh -1.44 -0.01 2.99"}, "path": {"about": "Energies here are r²SCAN's with the quicker settings, over form A, which is the lowest with the final ones. These hops can be repeated without end, and each round advances the guest by 2.11 Å along [0 1 1] on average.", "forms": {"A": {"energy, eV": 0.0, "form": "The guest is on a site of Rh, 0.07 Å from its centre. Empty site: Rh (4.1 Å from the guest)."}, "B": {"energy, eV": 0.1, "form": "The guest is on a site of Rh, 0.02 Å from its centre. Empty site: Rh (3.0 Å from the guest)."}, "C": {"energy, eV": 0.8, "form": "The guest is on a site of Al, 0.25 Å from its centre. Empty or shared site: Rh (2.3 Å from the guest). An atom of Al (2.6 Å from the guest) stands on a site of Rh."}}, "hops": [{"from": "A", "to": "B", "in which": "an atom of Rh moves 3.05 Å", "top, eV": 3.47}, {"from": "B", "to": "A", "in which": "an atom of Rh moves 3.05 Å", "top, eV": 3.47}, {"from": "A", "to": "C", "in which": "an atom of Al moves 2.28 Å and the guest moves 2.27 Å", "top, eV": 1.29}, {"from": "C", "to": "C", "in which": "an atom of Al moves 2.33 Å and an atom of Al moves 2.33 Å", "top, eV": 2.0}, {"from": "C", "to": "A", "in which": "an atom of Al moves 2.28 Å and the guest moves 2.27 Å", "top, eV": 1.29}]}, "notes_on_the_results": {"doubts": ["A host atom's hop limits the path, and atoms can take wrong sites well under its top. Cycles with two host atoms on wrong sites weren't tried, so the barrier is an upper bound."]}, "run_times": ["r²SCAN relaxation of the perfect supercell, in our DFT code (108 atoms): 87 s on 16 vCPUs (AMD EPYC).", "r²SCAN single points at the full cutoff, on the fine mesh with a search for lower electronic states, and on the coarse mesh, in our DFT code, 8 runs (107 to 108 atoms): 43 to 51 s each on one H100.", "single points in PBEsol, RPBE, optB86b-vdW, in our DFT code, 4 runs (107 to 108 atoms): 11 to 23 s each on one H100.", "relaxations of a reference crystal or molecule in each functional, in our DFT code, 8 runs (1 to 2 atoms): 5 to 16 s each on 8 vCPUs (AMD EPYC).", "a search for forms and paths with the learned potential PET-OMat-S 1.0, which only proposes structures (107 atoms): 328 s on 8 vCPUs (Intel Xeon).", "a stretch of the search for the lowest path, which is many r²SCAN relaxations and elastic bands, in our DFT code (107 atoms): 79 s on one H100.", "a search for single sites' forms with the learned potential PET-OMat-S 1.0, which only proposes structures, 2 runs (107 to 108 atoms): 67 to 233 s each on 4 vCPUs (AMD EPYC).", "r²SCAN relaxations of one site, in our DFT code, 2 runs (107 to 108 atoms): 32 to 35 s each on 8 vCPUs (AMD EPYC)."]}